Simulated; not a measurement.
{"formula": "WCrRh6", "space_group": "P4/mmm", "property": "Bader charges", "method": {"name": "r²SCAN, with Bader's analysis of the density", "program": "our DFT code", "known_error": "In our tests on over 100 crystals, our DFT code's and VASP's mean charges of an element differed by 0.01 e in the median, and by about 0.3 e at most, in perchlorates, where our DFT code's match a calculation with all the electrons."}, "notes": ["A Bader charge is not an oxidation state: in a salt it's usually smaller, and in an alloy it also counts how the atoms share the space.", "Our own script averages the atoms' charges, and gives any maximum of the density on a bond between two like atoms of a non-metal or metalloid to those atoms.", "Electrons between the atoms, as in an electride, count as an atom's unless the density has a maximum there.", "The values leave out spin–orbit coupling.", "The remaining notes are on the crystal's structure and ground state.", "r²SCAN puts the magnetic metals Cr, Fe and Co too low in energy beside many of their compounds, so one that has been made can seem unstable, most of all where that element is among its competing phases.", "A non-collinear magnetic order, of which none was calculated, may be lower.", "r²SCAN can give a metal moments that are too large, or that the real one lacks, and can choose the wrong order."], "structure": {"cell": {"a": 5.39, "c": 3.813}, "sites": [["W", "1a", 0, 0, 0], ["Cr", "1c", 0.5, 0.5, 0], ["Rh", "2f", 0, 0.5, 0], ["Rh", "4k", 0.2487, 0.2487, 0.5]], "relaxed_in": "r²SCAN", "starting_structure": "a calculated one from the Alexandria database"}, "values": {"mean_charges_e": {"W": 1.13, "Cr": 1.02, "Rh": -0.36}, "mean_basin_volumes_Å3": {"W": 12.9, "Cr": 9.8, "Rh": 14.7}}, "ground_state": {"method": "r²SCAN", "program": "our DFT code", "energy_above_hull_meV_per_atom": 8, "magnetic_order": "ferromagnetic"}, "run_times": {"this_property": ["Our DFT code, r²SCAN single point with Bader charges (8 atoms, 784 k-points, spin-polarised): 32 s on 4 vCPUs (AMD EPYC)."]}}